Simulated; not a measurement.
{"material": "rutile TiO₂ with 1 Sn for Ti in 8 formula units, as a (110) film clamped to the lattice of IrO₂", "wanted": "its permittivity, soft modes and gap, as a capacitor's dielectric", "series": ["rutile TiO₂ with 1 M for Ti in 8 formula units, as a (110) film clamped to the lattice of IrO₂: M changes", "rutile TiO₂ with 1 Sn for Ti in 8 formula units, as a (110) film clamped to the lattice of an electrode: the electrode changes", "rutile TiO₂ with 1 Sn for Ti in 8 formula units, as a (hkl) film clamped to the lattice of IrO₂: the film's plane changes"], "method": "Plane-wave PAW DFT in VASP 6.6.1 (a patched build, r10), at 0 K and without spin, in a neutral periodic cell, Ti₇SnO₁₆. It has a cutoff of 600 eV, mostly the GW potentials, a correction for Pulay stress, and 16 k-points, moved a quarter of a step off Γ. The learned potential PET-MAD searched for distortions from 33 shaken starts, and PBEsol relaxed its lowest 2 minima and went on from the lowest. Each functional relaxed the atoms and the lattice itself, and went on downhill wherever a vibration at Γ was unstable, alone or with a strain, whose stiffness was taken from the learned potential. So only distortions with this cell's period were tried. The film is a bulk cell with no surfaces, which can stretch and shear out of its plane. Its strain is counted from the stress-free cell's lattice in the same functional, with the shear that its dopants' order gives it, and is positive in tension. The electrode gives only its lattice, which is relaxed in that functional without spin. The misfit is between the two crystals' lattices, each averaged to its ideal phase's symmetry. Force constants are by central differences: along all 69 directions in PBEsol, and along the soft and polar ones (13 in r²SCAN+rVV10 and 13 in the LDA) in the others, with PBEsol's between the rest. Optical permittivities and Born charges are by perturbation theory, which VASP doesn't have for meta-GGAs. So each permittivity that is labelled r²SCAN+rVV10 has that functional's structure and forces, but PBEsol's optical part and Born charges on that structure. For fields of 1 MV/cm, the atoms are relaxed at fixed strain under the field's forces on their zero-field Born charges, with the symmetry that the field leaves. Gaps are on a finer mesh through Γ. A hybrid's is for the r²SCAN+rVV10 structure, as PBEsol's gap there plus the hybrid's change from it on a coarse mesh. The dielectric-dependent hybrid is PBE0 with its share of exact exchange set to 1 over PBEsol's mean optical permittivity there.", "definitions": "Permittivities are relative and at fixed strain, for one domain with classical ions at 0 K, and have no part from moving walls, hopping defects or carriers. a, b and c are the conventional axes of the ideal rutile structure, as this cell deforms them. Where it shears them, values along a, b and c are along the three perpendicular directions that lie nearest to them. A mean is a third of the trace. A numerical range is for every force constant being 0.1 eV/Å² stiffer or softer, and a permittivity is given as over a value where a direction that carries a dipole is too flat to resolve. The permittivity between two fields is the change in electric displacement over the change in field, each applied to the relaxed cell. An axis's soft mode is the lowest transverse vibration that gives at least a tenth of the ions' permittivity along it, or else the one that gives most. Where several give about a tenth, a slight change in the forces can change which that is. Even with no strain, a film's plane can split equal vibrations, and so their share. A negative frequency is an imaginary one. A polar distortion is one that allows a polarisation which the ions on their ideal sites wouldn't, and may be only a dopant's off-centring. Shifts are from the nearest ideal sites, less the anions' mean shift. Their polarisation has no part from the electrons, and includes that of the atoms that move around a dopant or vacancy, which isn't ferroelectricity. Space groups hold within 0.012 Å, and coordinations are Hoppe's effective ones. A cell's framework is the bonds of the cations on Ti's sites, up to 1.3 times each one's mean length. The cell counts as its phase while it keeps most of the ideal framework's bonds, gains few others, and keeps roughly its shape, so it may be tilted, distorted, or rebuilt around a dopant.", "known_errors": ["Against measurements, where the first method is judged by marks that were set beforehand. In these checks alone, a cell with any polar distortion counts as having a 1/ε of 0, since none of the measured crystals is ferroelectric.", "1/ε of rutile, anatase, SnO₂ and GeO₂ at room temperature, in r²SCAN+rVV10, PBEsol and the LDA: 7 values are off by a mean 27%, 31% and 21%, or with signs −23%, −31% and −19% (mark 20%). That misses.", "1/ε of rutile, titanates and BaZrO₃ under 50 K, in r²SCAN+rVV10, PBEsol and the LDA: 6 values are off by a mean 32%, 49% and 31%, or with signs −27%, −49% and −2.7% (mark 20%). That misses.", "1/ε between undoped oxides or their axes, in r²SCAN+rVV10, PBEsol and the LDA: 20 changes are off by 23%, 24% and 26% of their mean size (mark 50%); the sign is right in 20, 20 and 20 of 20 (mark 80%). That passes. Scored again afterwards, with each polar cell's own permittivity: 20 changes are off by 24%, 26% and 26% of their mean size; the sign is right in 20, 19 and 20 of 20.", "1/ε with doping or alloying, in rutile, perovskites and MgO, where Al in rutile has only a sign, in r²SCAN+rVV10, PBEsol and the LDA: 7 changes are off by 132%, 122% and 136% of their mean size (mark 50%); the sign is right in 8, 5 and 7 of 10 (mark 80%). That misses. Scored again afterwards, with each polar cell's own permittivity: 7 changes are off by 62%, 72% and 63% of their mean size; the sign is right in 8, 6 and 7 of 10.", "Anatase's soft mode under strain, with no measurement on strained rutile, in r²SCAN+rVV10, PBEsol and the LDA: 3 changes are off by 113%, 121% and 62% of their mean size (mark 50%); the sign is right in 3, 3 and 3 of 3 (mark 100%). That misses.", "SrTiO₃'s permittivity between ±1 MV/cm at room temperature, from a fit that is probably extrapolated, and which of two directions in rutile a field lowers more, in r²SCAN+rVV10, PBEsol and the LDA: 1 value is off by 39%, 54% and 17%, or with signs 39%, 54% and 17% (mark 30%); the sign is right in 1, 1 and 1 of 1 (mark 100%). That misses.", "Undoped oxides' soft modes at room temperature, in r²SCAN+rVV10, PBEsol and the LDA: 11 values are off by a mean 17%, 27% and 15%, or with signs −14%, −27% and −9% (mark 15%). That misses.", "Lattice constants from rutile to RuO₂, IrO₂ and SnO₂, in r²SCAN+rVV10, PBEsol and the LDA: 6 changes are off by 10%, 17% and 16% of their mean size (mark 20%); the sign is right in 6, 6 and 6 of 6 (mark 100%). That passes.", "Undoped oxides' lattice constants at room temperature, in r²SCAN+rVV10, PBEsol and the LDA: 12 values are off by a mean 0.2%, 0.3% and 1.2%, or with signs −0.2%, −0.3% and −1.2% (mark 0.5%). That passes.", "Undoped oxides' optical permittivity, which for the first method is PBEsol's on its structure, in r²SCAN+rVV10, PBEsol and the LDA: 7 values are off by a mean 15%, 16% and 15%, or with signs 15%, 16% and 15% (mark 10%). That misses.", "Undoped oxides' gaps, mostly optical ones, in HSE06, the dielectric-dependent hybrid, r²SCAN+rVV10, PBEsol and the LDA: 18 values are off by a mean 8%, 6%, 29%, 42% and 40%, or with signs −2.6%, 3.0%, −29%, −42% and −40% (mark 10%); 11 changes are off by 38%, 20%, 38%, 48% and 43% of their mean size (mark 50%); the sign is right in 10, 11, 10, 9 and 10 of 11 (mark 80%). That passes.", "Undoped rutile TiO₂ is much too soft here. Its permittivity in r²SCAN+rVV10 is about 270 along a and 440 along c, against a measured 90 and 167 at room temperature, and 115 and 251 at 4 K (Samara and Peercy). So it probably turns polar too readily with strain or dopants. In PBEsol even the stress-free crystal distorts, by its vibration at (½, ½, ¼), which the real one doesn't.", "A ferroelectric cell's permittivity is that of one frozen domain. So a dopant or strain that makes it more polar can lower it here, and yet raise it at room temperature, by bringing the Curie point nearer. No such permittivity has a check against measurements.", "A finer k-mesh moved a soft mode's force constant by up to 0.1 eV/Å² in rutile, anatase and SrTiO₃, which is about 3% of a permittivity of 100, and 30% of one of 1,000. Equivalent axes can differ by as much. Four cases were repeated whole on finer meshes, which moved their gaps by under 1%.", "In the first 63 repeats in Quantum ESPRESSO, with other potentials, PBEsol's 1/ε differed by a median 3%. Soft crystals differed more: KTaO₃'s permittivity was about 330 here and 2,500 there, and BaO's 109 and 75.", "A doped cell is one arrangement, and not an average over them. So the arrangement, and the cell's shape, can decide the sign of a change, and of a trend with the share.", "The learned potential slightly favours polar forms. Of the first 135 cells that were searched again from another seed, two ended lower, by 1 and 4 meV per formula unit. "], "doubts": ["Some of these results are doubtful; see the notes after them."], "static_permittivity_normal_to_the_film": {"r²SCAN+rVV10": 117, "PBEsol": 95.9, "LDA": 125}, "static_permittivity_along_a_b_c": {"r²SCAN+rVV10": [459, 473, 153], "PBEsol": [204, 231, 182], "LDA": [248, 267, 187]}, "mean_static_permittivity": {"r²SCAN+rVV10": 362, "PBEsol": 206, "LDA": 234}, "principal_static_permittivities": {"r²SCAN+rVV10": [115, 153, 820], "PBEsol": [92.3, 155, 370], "LDA": [121, 167, 415]}, "optical_permittivity_along_a_b_c": {"PBEsol on the r²SCAN+rVV10 structure": [7.06, 7.05, 7.77], "PBEsol": [6.91, 6.92, 7.66], "LDA": [7.11, 7.1, 7.85]}, "normal to the film": {"static_permittivity's_numerical_range": {"r²SCAN+rVV10": [112, 122], "PBEsol": [92.3, 100], "LDA": [119, 132]}, "permittivity_between_fields_of_±1_MV_per_cm": {"r²SCAN+rVV10": 293, "PBEsol": 241, "LDA": 239}, "polarisation_gained_in_each_field_uC_per_cm2": {"r²SCAN+rVV10": [31.35, 20.39], "PBEsol": [33.95, 8.56], "LDA": [25.73, 16.36]}, "energy_stored_in_each_field_J_per_cm3": {"r²SCAN+rVV10": [11.15, 11.06], "PBEsol": [13.88, 4.41], "LDA": [6.07, 6.79]}}, "soft_mode_along_a_b_c_per_cm": {"r²SCAN+rVV10": [25, 25, 92], "PBEsol": [38, 38, 38], "LDA": [34, 34, 34]}, "its_share_of_the_ions'_permittivity": {"r²SCAN+rVV10": [0.75, 0.75, 0.21], "PBEsol": [0.55, 0.58, 0.11], "LDA": [0.53, 0.54, 0.11]}, "the_cell's_lowest_and_highest_optical_vibration_per_cm": {"PBEsol": [38, 807]}, "gap_eV": {"r²SCAN+rVV10": 2.4, "PBEsol": 2.03, "LDA": 2.0, "HSE06": 3.66, "dielectric-dependent hybrid": 3.32}, "dielectric-dependent_hybrid's_share_of_exact_exchange": 0.137, "space_group": {"r²SCAN+rVV10": "P1, with a polar distortion", "PBEsol": "P1, with a polar distortion", "LDA": "P1, with a polar distortion"}, "a_b_c_A": {"r²SCAN+rVV10": [4.502, 4.502, 3.161], "PBEsol": [4.509, 4.509, 3.154], "LDA": [4.463, 4.463, 3.14]}, "angles_deg": {"r²SCAN+rVV10": [90.1, 90.1, 89.4], "PBEsol": [90.1, 90.1, 89.3], "LDA": [90.1, 90.1, 89.4]}, "volume_per_formula_unit_A3": {"r²SCAN+rVV10": 32.03, "PBEsol": 32.07, "LDA": 31.27}, "mean_polar_shift_of_Ti_along_a_b_c_A": {"r²SCAN+rVV10": [-0.017, -0.012, 0.08], "PBEsol": [-0.031, -0.005, 0.093], "LDA": [-0.023, -0.004, 0.075]}, "polarisation_of_the_ions'_shifts_by_formal_charges_uC_per_cm2": {"r²SCAN+rVV10": 14.8, "PBEsol": 17.5, "LDA": 14.3}, "as_a_film": {"normal_along_a_b_c": [0.71, 0.71, 0.0], "electrode's_a_c_A": {"r²SCAN+rVV10": [4.474, 3.161], "PBEsol": [4.472, 3.154], "LDA": [4.44, 3.14]}, "strain_of_a_c_that_sets_the_plane_percent": {"r²SCAN+rVV10": [-2.95, 5.97], "PBEsol": [-3.25, 6.07], "LDA": [-3.01, 6.32]}, "mean_stress_in_the_plane_GPa": {"r²SCAN+rVV10": 5.5, "PBEsol": 4.7, "LDA": 5.8}, "energy_over_the_stress-free_cell_meV_per_formula_unit": {"r²SCAN+rVV10": 117.3, "PBEsol": 111.8, "LDA": 127.6}}, "what_explains_them_in_r²SCAN+rVV10": {"by_element": {"Ti": {"mean_bond_A": 1.958, "shortest_bond_A": 1.861, "coordination": 5.6, "largest_shift_A": 0.15, "mean_PBEsol_born_charge_along_a_b_c_e": [6.21, 6.21, 6.89]}, "Sn": {"mean_bond_A": 2.049, "shortest_bond_A": 1.984, "coordination": 5.9, "largest_shift_A": 0.01, "mean_PBEsol_born_charge_along_a_b_c_e": [4.84, 4.84, 5.28]}, "O": {"largest_shift_A": 0.09, "mean_PBEsol_born_charge_along_a_b_c_e": [-3.02, -3.02, -3.35]}}, "framework's_bonds": {"ideal": 48, "lost": 0, "new": 0}, "valence_edge": {"over_the_mean_potential_at_the_oxygen_cores_eV": 122.72, "elements'_shares": {"O": 1.0}}, "conduction_edge": {"over_the_mean_potential_at_the_oxygen_cores_eV": 125.12, "elements'_shares": {"Ti": 0.95, "O": 0.05}}}, "changes": {"from": "rutile TiO₂ with 1 Sn for Ti in 8 formula units, as a (110) film at 0% biaxial strain", "1000 over the static permittivity normal to the film": {"r²SCAN+rVV10": 4.1, "PBEsol": 6.7, "LDA": 2.7, "methods_agree_on_the_sign": "yes"}, "1000 over the mean static permittivity": {"r²SCAN+rVV10": -1.0, "PBEsol": 1.4, "LDA": 1.4, "methods_agree_on_the_sign": "no"}, "the permittivity between fields of ±1 MV/cm normal to the film": {"r²SCAN+rVV10": 125.0, "PBEsol": 63.0, "LDA": 87.0, "methods_agree_on_the_sign": "yes"}, "the gap, in eV": {"r²SCAN+rVV10": 0.11, "PBEsol": 0.11, "LDA": 0.13, "HSE06": 0.13, "dielectric-dependent hybrid": 0.11, "methods_agree_on_the_sign": "yes"}}, "r²SCAN+rVV10_structure": {"cell_A": [[4.525, 4.526, -0.011], [4.479, -4.479, 0.0], [-4.502, -0.024, -6.316]], "fractional_positions": {"Ti": "0.4010 0.8795 0.7607; 0.8545 0.3710 0.7417; 0.2287 0.2454 0.4901; 0.6117 0.1241 0.2495; 0.9956 0.9907 0.9809; 0.7520 0.7414 0.4836; 0.4840 0.4888 0.9808", "Sn": "0.1270 0.6264 0.2522", "O": "0.3750 0.1793 0.7501; 0.3752 0.5706 0.7502; 0.0578 0.7573 0.5148; 0.4605 0.7582 0.5165; 0.1263 0.3136 0.2530; 0.1264 0.9401 0.2533; 0.1997 0.4976 0.9946; 0.8802 0.0747 0.7568; 0.8801 0.6826 0.7567; 0.5563 0.2512 0.5017; 0.9453 0.2525 0.5042; 0.6288 0.4315 0.2534; 0.3108 0.0035 0.0069; 0.6971 0.0016 0.0032; 0.6292 0.8229 0.2543; 0.7965 0.4956 0.9906"}}, "notes_on_the_results": {"doubts": ["In r²SCAN+rVV10, PBEsol and the LDA a field of 1 MV/cm seems to switch the cell to another polarisation or form, which may even lie slightly lower, so the permittivity between the fields includes that jump, and may not be reversible.", "In r²SCAN+rVV10, PBEsol and the LDA the cell is polar, so its permittivity may be a frozen ferroelectric's, and far from that at room temperature."]}, "run_times": ["a search with the learned potential PET-MAD, 3 runs (12 to 24 atoms): 35 to 127 s each on 16 vCPUs (AMD EPYC).", "PBEsol relaxation in VASP, 6 runs (12 to 24 atoms): 243 to 975 s each on 16 vCPUs (AMD EPYC).", "PBEsol forces on displaced atoms in VASP, 16 runs (24 atoms): 635 to 1,558 s each on 16 vCPUs (AMD EPYC, Intel Xeon).", "r²SCAN+rVV10 relaxation in VASP, 4 runs (12 to 24 atoms): 788 to 1,265 s each on 16 vCPUs (AMD EPYC, Intel Xeon).", "PBEsol permittivity and Born charges by perturbation theory in VASP, 3 runs (24 atoms): 1,138 to 1,631 s each on 16 vCPUs (AMD EPYC, Intel Xeon).", "r²SCAN+rVV10 forces on displaced atoms in VASP, 13 runs (24 atoms): 561 to 1,101 s each on 16 vCPUs (AMD EPYC, Intel Xeon).", "r²SCAN+rVV10 relaxation under constant forces in VASP, 9 runs (24 atoms): 805 to 6,717 s each on 16 vCPUs (AMD EPYC, Intel Xeon).", "r²SCAN+rVV10 levels on a fine mesh in VASP (24 atoms): 486 s on 16 vCPUs (AMD EPYC).", "PBEsol relaxation under constant forces in VASP, 3 runs (24 atoms): 432 to 1,217 s each on 16 vCPUs (AMD EPYC, Intel Xeon).", "PBEsol levels on a fine mesh in VASP, 3 runs (24 atoms): 165 to 327 s each on 16 vCPUs (AMD EPYC, Intel Xeon).", "LDA relaxation in VASP, 3 runs (12 to 24 atoms): 364 to 499 s each on 16 vCPUs (AMD EPYC).", "LDA forces on displaced atoms in VASP, 5 runs (24 atoms): 205 to 1,683 s each on 16 vCPUs (AMD EPYC, Intel Xeon).", "LDA permittivity and Born charges by perturbation theory in VASP (24 atoms): 1,464 s on 16 vCPUs (AMD EPYC).", "LDA relaxation under constant forces in VASP, 2 runs (24 atoms): 1,177 to 1,245 s each on 16 vCPUs (AMD EPYC).", "LDA levels on a fine mesh in VASP (24 atoms): 296 s on 16 vCPUs (AMD EPYC).", "HSE06 single point in VASP, 2 runs (24 atoms): 757 to 847 s each on 32 vCPUs (Intel Xeon).", "dielectric-dependent hybrid single point in VASP (24 atoms): 656 s on 32 vCPUs (AMD EPYC)."]}